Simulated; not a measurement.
{"formula": "Fr2H2Po", "space_group": "C2/c", "property": "electric field gradients and quadrupole couplings", "method": {"name": "r²SCAN+rVV10", "program": "dft", "known_error": "In our tests on 74 crystals, 83 quadrupole couplings of various elements lay typically 10% from the measured ones, and within 25% four times in five, though small ones can be far off."}, "notes": ["The gradients are for atoms at rest. Vzz is the tensor's principal value of largest size. A coupling is the size of eQVzz/h, for the isotope's tabulated quadrupole moment Q (Stone, IAEA, INDC(NDS)-0833, 2021).", "Spin–orbit coupling is left out, which can move the gradients at and beside Po. In our tests it moved some heavy elements' by next to nothing, and Bi's in Bi₂Se₃ by over half.", "We haven't compared a gradient at Fr and Po with measurement, so the known error doesn't cover it.", "Our tests had no ²H.", "The remaining notes are on the crystal's structure and ground state.", "Nearly all the compounds of Fr and Po from which the hull is built are copies of like elements' compounds, so a missing competing phase is likelier than usual.", "Without spin–orbit coupling, the gap in r²SCAN+rVV10 of a compound of Pb, Bi or Po can be far wider than the real one, as it is in PbTe and Bi₂Te₃.", "With spin–orbit coupling a gap in r²SCAN+rVV10 is usually too narrow, so it needn't be nearer the real one than the gap without."], "values": {"sites": {"Fr": {"Vzz_1e21_V_per_m2": 3.76, "asymmetry": 0.04}, "H": {"Vzz_1e21_V_per_m2": 3.12, "asymmetry": 0.0, "Vzz_axis": "towards a neighbouring H", "isotope": "2H", "quadrupole_coupling_size_MHz": 0.215, "highest_NQR_line_MHz": 0.162}, "Po": {"Vzz_1e21_V_per_m2": -1.54, "asymmetry": 0.23}}}, "structure": {"cell": {"a": 11.374, "b": 6.418, "c": 11.137, "beta": 110.65}, "sites": [["Fr", "8f", 0.1279, 0.2313, 0.128], ["H", "8f", 0.225, 0.2899, 0.4849], ["Po", "4e", 0, 0.7271, 0.25]], "relaxed_in": "r²SCAN+rVV10", "starting_structure": "a guess, made by putting other elements into another crystal's structure, with its cell estimated from like compounds, by learned potentials and a fit to DFT's volumes"}, "ground_state": {"method": "r²SCAN+rVV10", "program": "dft", "energy_above_hull_meV_per_atom": 0, "magnetic_order": "none"}, "notes_on_the_results": {"notes": ["Among the atoms of H, Vzz lies along 2 different directions."]}, "run_times": {"this_property": ["r²SCAN+rVV10 single point with electric field gradients (10 atoms, 108 k-points): 13 s on 16 vCPUs (Intel Xeon)."]}}